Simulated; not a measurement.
{"formula": "In2S3", "space_group": "R-3", "property": "electric field gradients and quadrupole couplings", "method": {"name": "r²SCAN", "program": "dft", "known_error": "In our tests on 74 crystals, 83 quadrupole couplings of various elements lay typically 10% from the measured ones, and within 25% four times in five, though small ones can be far off."}, "notes": ["The gradients are for atoms at rest. Vzz is the tensor's principal value of largest size. A coupling is the size of eQVzz/h, for the isotope's tabulated quadrupole moment Q (Stone, IAEA, INDC(NDS)-0833, 2021). A site's number counts its element's sites in the structure's order.", "Spin–orbit coupling is left out, which can move the gradients at and beside In. In our tests it moved some heavy elements' by next to nothing, and Bi's in Bi₂Se₃ by over half."], "values": {"sites": {"In1": {"Vzz_1e21_V_per_m2": -1.94, "asymmetry": 0.0, "Vzz_axis": "along c", "isotope": "115In", "quadrupole_coupling_size_MHz": 36.2, "highest_NQR_line_MHz": 6.04}, "In2": {"Vzz_1e21_V_per_m2": 0.9, "asymmetry": 0.0, "Vzz_axis": "along c", "isotope": "115In", "quadrupole_coupling_size_MHz": 16.8, "highest_NQR_line_MHz": 2.8}, "In3": {"Vzz_1e21_V_per_m2": 3.34, "asymmetry": 0.0, "Vzz_axis": "along c", "isotope": "115In", "quadrupole_coupling_size_MHz": 62.3, "highest_NQR_line_MHz": 10.4}, "S": {"Vzz_1e21_V_per_m2": -5.85, "asymmetry": 0.59, "isotope": "33S", "quadrupole_coupling_size_MHz": 9.82, "highest_NQR_line_MHz": 5.19}}}, "structure": {"cell": {"a": 6.56, "c": 18.599}, "sites": [["In", "3a", 0, 0, 0], ["In", "3b", 0, 0, 0.5], ["In", "6c", 0, 0, 0.1847], ["S", "18f", 0.0136, 0.3612, 0.7557]], "relaxed_in": "r²SCAN", "starting_structure": "a calculated one from the Open Quantum Materials Database"}, "ground_state": {"method": "r²SCAN", "program": "dft", "energy_above_hull_meV_per_atom": 43, "magnetic_order": "none"}, "notes_on_the_results": {"notes": ["By Löwdin's projections, In1's p orbital along the axis of Vzz holds 0.51 electrons, and the two across it 0.50 each on average; In2's p orbital along the axis of Vzz holds 0.52 electrons, and the two across it 0.51 each on average; In3's p orbital along the axis of Vzz holds 0.48 electrons, and the two across it 0.51 each on average. These counts move charge from anions to cations, so they compare only between sites with like neighbours, and to about 0.03 electron. In our tests an imbalance of under 0.2 electron followed the gradient poorly.", "The remaining notes are on the crystal's structure and ground state.", "The crystal lies 43 meV per atom above another structure of this formula, a measured one (COD 4000813) in space group I4_1/amd.", "At its size, the gap in r²SCAN is typically 20 to 40% too narrow, by our tests, and can be under half the real one."]}, "run_times": {"this_property": ["r²SCAN single point with electric field gradients (10 atoms, 196 k-points): 16 s on 4 vCPUs (Intel Xeon).", "r²SCAN single point (10 atoms, 196 k-points): 25 s on 4 vCPUs (Intel Xeon).", "Together these used 2.7 vCPU-minutes."]}}